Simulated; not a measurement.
{"formula": "CsAgTc2O8", "space_group": "C2/m", "property": "orbital make-up of the electronic states", "method": {"name": "r²SCAN, with Löwdin's projections of the states", "program": "our DFT code", "known_error": "In our tests on 61 crystals, our DFT code and VASP agreed within 0.05 eV on a centre and 1 point on a share nine times in ten, but another choice of orbitals often changes a share by 10 to 60% of itself, and typically moves a centre by 0.1 eV, or by 0.3 for an early metal's d and 0.7 for a metal's p."}, "notes": ["Our DFT code projects the states on free atoms' orbitals, made orthogonal by Löwdin's method, and our own script averages over energy, so counts and shares are approximate.", "A shell's centre is the mean energy of the middle 80% of its filled states, over all its element's atoms, and its marks are the means around their 10% and 90% points. Its count includes its share of the bonds, so a formally empty shell has one too.", "What a shell has below the lowest energy that is counted, as in the 2s bands of N, O and F, is left out, so its count can be short.", "Energies are from the valence-band top, and states are counted down to −12 eV, or −17 for Cs 5p. A shell may have gaps between its marks, so its centre is a mean and needn't be a level. Weight in a distant band can pull a mark far out, and the centre too.", "The shares of the highest filled and the lowest empty state are means over any states that are degenerate with them. Those within 0.3 eV can differ, since a flatter band nearby can outweigh that state.", "The rest of the states lies in shells that aren't named, such as most elements' outer s, or in no orbital, as between the atoms. Most metals' empty p shells aren't projected on, so their neighbours' counts and shares take in part of that weight.", "The empty d shell of Cs isn't projected on, so the other atoms' shares take in part of that weight.", "These states are calculated without spin–orbit coupling, which would split Cs 5p.", "The remaining notes are on the crystal's structure and ground state.", "r²SCAN puts Cu's and Ag's filled d levels too high, so such a compound's gap is typically 0.8 to 1.5 eV too narrow, and can close."], "caution": "The crystal's structure or ground state is in some doubt; see the notes after the results.", "structure": {"cell": {"a": 10.344, "b": 5.874, "c": 7.824, "beta": 116.43}, "sites": [["Cs", "2a", 0, 0, 0], ["Ag", "2d", 0, 0.5, 0.5], ["Tc", "4i", 0.2211, 0, 0.6697], ["O", "4i", 0.1578, 0, 0.4272], ["O", "4i", 0.406, 0, 0.7739], ["O", "8j", 0.1583, 0.2392, 0.7367]], "relaxed_in": "r²SCAN", "starting_structure": "a calculated one from the Alexandria database"}, "values": {"filled_shells": {"Cs 5p": {"electrons_per_atom": 6.0, "centre_eV": -6.31, "lower_mark_eV": -6.7, "upper_mark_eV": -5.0}, "Ag 4d": {"electrons_per_atom": 9.8, "centre_eV": -1.26, "lower_mark_eV": -2.9, "upper_mark_eV": -0.3}, "Tc 4d": {"electrons_per_atom": 4.2, "centre_eV": -5.38, "lower_mark_eV": -6.0, "upper_mark_eV": -4.7}, "O 2p": {"electrons_per_atom": 4.7, "centre_eV": -3.09, "lower_mark_eV": -5.6, "upper_mark_eV": -1.5}}, "shares_within_0.3_eV_of_the_valence_band_top_percent": {"Ag 4d": 62, "O 2p": 31, "Tc 4d": 4, "the rest": 3}, "shares_within_0.3_eV_of_the_conduction_band_bottom_percent": {"Tc 4d": 48, "O 2p": 41, "the rest": 11}, "shares_of_the_highest_filled_state_percent": {"Ag 4d": 64, "O 2p": 31, "Tc 4d": 2, "the rest": 3}, "shares_of_the_lowest_empty_state_percent": {"Tc 4d": 48, "O 2p": 36, "the rest": 16}}, "ground_state": {"method": "r²SCAN", "program": "our DFT code", "energy_above_hull_meV_per_atom": 23, "magnetic_order": "none"}, "notes_on_the_results": {"notes": ["The highest energy at which Cs 5p holds most of the states is −6.30 eV, and the next band begins 0.15 eV above that.", "The remaining notes are on the crystal's structure and ground state.", "The crystal's relaxation moved far from the starting structure."]}, "run_times": {"this_property": ["Our DFT code, r²SCAN single point with density of states (12 atoms, 5×5×5 k-mesh, 11×11×11 k-mesh for the density of states): 43 s on 16 vCPUs (Intel Xeon)."]}}